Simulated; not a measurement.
{"formula": "EuMgNi2Ge2", "space_group": "P-3m1", "property": "relaxed structure and formation energy", "method": {"name": "r²SCAN", "program": "dft", "known_error": "On alloys and other crystals with few anions or none in our tests, it missed measured formation enthalpies by 0.05 eV per atom and volumes by 1.5% on average. Its competing phases and elements may have used any of our builds. Put on one zero, their energies agreed within 0.13 meV per atom in nine of ten, but about one magnetic run in fifty ended in another state."}, "notes": ["A learned potential took the relaxation's first steps, and DFT finished it. No distortion of lower symmetry was looked for, except any that an order of spins or orbitals brings, so the crystal may be unstable against one.", "The hull is built from a list of measured and predicted phases of these elements, in the same method. Most of those were relaxed by a learned potential and then loosely by DFT, which in a few left the potential's cell as it was.", "In our tests the cohesive energies of 22 transition metals missed by 0.4 eV per atom on average, and a compound carries its elements' errors in proportion.", "The states at the Fermi level are averaged over about 0.1 eV.", "Our list of phases has no other structure of this formula, so none was compared.", "r²SCAN puts Eu's filled 4f levels too high, which narrows the gap of a compound of divalent Eu or closes it, and its volume can be 5% too small. It also binds trivalent Eu too weakly, by about 0.6 eV for each Eu atom beyond its usual error, in our test against measurement.", "r²SCAN can choose the wrong magnetic order in a metal."], "values": {"formation_energy_eV_per_atom": -0.537, "energy_above_hull_meV_per_atom": 5, "cohesive_energy_eV_per_atom": 4.03, "band_gap_eV": 0.0, "states_at_fermi_level_per_eV_per_atom": 0.59, "unenhanced_sommerfeld_coefficient_mJ_per_K2_per_mol_of_atoms": 1.4, "density_g_per_cm3": 6.98, "volume_Å3_per_atom": 17.4, "magnetic_order": "antiferromagnetic", "kind_of_order_is_decided_in_this_method": true, "net_moment_μB_per_formula_unit": 0.0, "dimensions_of_bonding": 3, "is_polar": false, "nearest_neighbours_Å": {"Ni–Ge": 2.45, "Mg–Ni": 2.58, "Eu–Ge": 3.13}, "neighbours": {"Eu": "6 Ge at 3.13 Å, 6 Ni at 3.49 Å and 2 Mg at 3.50 Å", "Mg": "6 Ni at 2.58 Å, 6 Ge at 2.82 Å and 2 Eu at 3.50 Å", "Ni": "4 Ge at 2.45 Å, 3 Mg at 2.58 Å, 3 Ni at 3.08 Å and 3 Eu at 3.49 Å", "Ge": "4 Ni at 2.45 Å, 3 Mg at 2.82 Å and 3 Eu at 3.13 Å"}, "shortest_distances_of_other_pairs_Å": {"Ge–Ge": 3.82}, "lowest_mixture_of_other_formulas": [{"formula": "EuNi2Ge2", "space_group": "I4/mmm", "share_of_atoms": 0.521, "formation_energy_eV_per_atom": -0.598, "structure_is_from": "the Materials Project"}, {"formula": "Mg2Ni3Ge", "space_group": "R-3m", "share_of_atoms": 0.25, "formation_energy_eV_per_atom": -0.355, "structure_is_by_analogy": true}, {"formula": "Eu2Mg3Ge3", "space_group": "C2/m", "share_of_atoms": 0.167, "formation_energy_eV_per_atom": -0.605, "structure_is_by_analogy": true}, {"formula": "EuMgGe", "space_group": "Pnma", "share_of_atoms": 0.062, "formation_energy_eV_per_atom": -0.662, "structure_is_from": "the Materials Project"}], "energy_above_that_mixture_meV_per_atom": 5}, "structure": {"cell": {"a": 4.148, "c": 7.008}, "sites": [["Eu", "1a", 0, 0, 0], ["Mg", "1b", 0, 0, 0.5], ["Ni", "2d", "1/3", "2/3", 0.362], ["Ge", "2d", "1/3", "2/3", 0.7122]], "relaxed_in": "r²SCAN", "before_relaxation": {"source": "a guess, made by putting other elements into another crystal's structure, and relaxing or resizing it with learned potentials", "space_group": "P-3m1", "cell": {"a": 4.143, "c": 6.982}, "sites": [["Eu", "1a", 0, 0, 0], ["Mg", "1b", 0, 0, 0.5], ["Ni", "2d", "1/3", "2/3", 0.3673], ["Ge", "2d", "1/3", "2/3", 0.7141]]}}, "notes_on_the_results": {"notes": ["The formation energy is relative to distorted bcc Eu (antiferromagnetic in r²SCAN), hcp Mg, ferromagnetic fcc Ni and diamond Ge.", "The relaxed crystal is itself among the listed phases, one built by analogy with a form of LaMgNi₂Ge₂."]}, "run_times": {"relaxation_and_ground_state": ["The learned potential PET-OMat, first guess at the structure, which DFT may not use (6 atoms): 11 s on 4 vCPUs (AMD EPYC).", "r²SCAN single point, 8 runs (spin-polarised): from 10 s (6 atoms, 144 k-points) to 36 s (6 atoms, 1,152 k-points) on 4 vCPUs (Intel Xeon), summing to 2.5 min.", "r²SCAN single point, 5 runs (spin-polarised): from 19 s (12 atoms, 250 k-points, light settings) to 58 s (24 atoms, 144 k-points, light settings) on 16 vCPUs (Intel Xeon), summing to 3.5 min.", "r²SCAN relaxation (6 atoms, 450 k-points, spin-polarised, 6 steps): 12 s on 16 vCPUs (Intel Xeon).", "r²SCAN single point with band energies (12 atoms, 576 k-points, bands at 282 k-points, spin-polarised): 63 s on 16 vCPUs (Intel Xeon).", "Together these used 86 vCPU-minutes."]}}